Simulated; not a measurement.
{"formula": "BaCuV2O7", "space_group": "Pnma", "property": "electric field gradients and quadrupole couplings", "method": {"name": "r²SCAN+U (U = 3 eV on Cu and 1 eV on V)", "program": "dft", "known_error": "In our tests on 74 crystals, none a known magnet or with a U, 83 quadrupole couplings lay typically 10% from the measured ones, but small ones can be far off, and in four salts with nearly degenerate d orbitals Fe's Mössbauer splittings were mostly 1.6 to 3 times too large."}, "notes": ["The gradients are for atoms at rest. Vzz is the tensor's principal value of largest size. A coupling is the size of eQVzz/h, for the isotope's tabulated quadrupole moment Q (Stone, IAEA, INDC(NDS)-0833, 2021). A site's number counts its element's sites in the structure's order.", "The gradients are those of the magnetic state, whose order, uneven filling of the orbitals or slight distortion can give a site a gradient or an asymmetry that the structure's symmetry forbids. Where it makes a site's atoms differ, the largest is given. An NQR line leaves out the hyperfine field of that order, which would split it.", "The remaining notes are on the crystal's structure and ground state.", "In our tests on ten oxides and oxychlorides of divalent Cu, the gap in r²SCAN with a U missed measured ones by 0.4 eV on average, and was from 1.0 too narrow to 0.4 too wide.", "r²SCAN+U can choose the wrong magnetic order, or give one to a crystal that really has none."], "caution": "Some of these results are doubtful; see the notes after them.", "values": {"sites": {"Ba": {"Vzz_1e21_V_per_m2": -6.47, "asymmetry": 0.68, "isotope": "137Ba", "quadrupole_coupling_size_MHz": 36.9, "highest_NQR_line_MHz": 19.8}, "Cu": {"Vzz_1e21_V_per_m2": -19.9, "asymmetry": 0.01, "Vzz_axis": "towards a neighbouring O", "isotope": "63Cu", "quadrupole_coupling_size_MHz": 106, "highest_NQR_line_MHz": 53.0}, "V1": {"Vzz_1e21_V_per_m2": -4.47, "asymmetry": 0.38, "isotope": "51V", "quadrupole_coupling_size_MHz": 5.62, "highest_NQR_line_MHz": 1.19}, "V2": {"Vzz_1e21_V_per_m2": -5.36, "asymmetry": 0.77, "isotope": "51V", "quadrupole_coupling_size_MHz": 6.74, "highest_NQR_line_MHz": 1.35}, "O1": {"Vzz_1e21_V_per_m2": 1.36, "asymmetry": 0.84, "isotope": "17O", "quadrupole_coupling_size_MHz": 0.845, "highest_NQR_line_MHz": 0.229}, "O2": {"Vzz_1e21_V_per_m2": 3.8, "asymmetry": 0.35, "isotope": "17O", "quadrupole_coupling_size_MHz": 2.35, "highest_NQR_line_MHz": 0.69}, "O3": {"Vzz_1e21_V_per_m2": 2.16, "asymmetry": 0.69, "isotope": "17O", "quadrupole_coupling_size_MHz": 1.33, "highest_NQR_line_MHz": 0.371}, "O4": {"Vzz_1e21_V_per_m2": -3.9, "asymmetry": 0.99, "isotope": "17O", "quadrupole_coupling_size_MHz": 2.41, "highest_NQR_line_MHz": 0.64}, "O5": {"Vzz_1e21_V_per_m2": 3.35, "asymmetry": 0.66, "isotope": "17O", "quadrupole_coupling_size_MHz": 2.07, "highest_NQR_line_MHz": 0.58}}}, "structure": {"cell": {"a": 15.082, "b": 5.509, "c": 7.491}, "sites": [["Ba", "4c", 0.2007, 0.25, 0.117], ["Cu", "4c", 0.1326, 0.25, 0.6142], ["V", "4c", 0.3936, 0.25, 0.8569], ["V", "4c", 0.4097, 0.25, 0.3867], ["O", "4c", 0.0173, 0.25, 0.1389], ["O", "4c", 0.3739, 0.25, 0.6189], ["O", "4c", 0.4958, 0.25, 0.92], ["O", "8d", 0.1419, 0.5002, 0.7985], ["O", "8d", 0.1628, 0.5003, 0.4366]], "relaxed_in": "r²SCAN+U (U = 3 eV on Cu and 1 eV on V)", "starting_structure": "a measured one from the Crystallography Open Database"}, "ground_state": {"method": "r²SCAN+U", "program": "dft", "energy_above_hull_meV_per_atom": 0, "magnetic_order": "ferromagnetic", "kind_of_order_is_decided_in_this_method": false}, "notes_on_the_results": {"notes": ["Among the atoms of Cu, Vzz lies along 2 different directions.", "By Löwdin's projections, Cu's d orbitals hold 9.21 electrons, and dxy + dx²−y² − (dxz + dyz)/2 − dz² is −0.67, with z along the axis of Vzz. These counts move charge from anions to cations, so they compare only between sites with like neighbours, and to about 0.03 electron. A positive imbalance makes Vzz more positive, but uneven p orbitals, which aren't counted, often outweigh it.", "Where the asymmetry is near 1, Vzz's sign and axis say little.", "The remaining notes are on the crystal's structure and ground state.", "The magnetic order is undecided, since the lowest states are too close to rank with confidence.", "The electrons with a U may settle in several states, and this is the lowest that a search found in this cell."]}, "run_times": {"this_property": ["r²SCAN+U single point with electric field gradients (44 atoms, 64 k-points, spin-polarised): 63 s on 16 vCPUs (AMD EPYC).", "r²SCAN+U single point (44 atoms, 64 k-points, spin-polarised): 1.9 min on 16 vCPUs (AMD EPYC).", "Together these used 47 vCPU-minutes."]}}